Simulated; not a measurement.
{"formula": "Sc4Se3S2", "space_group": "C2/m", "property": "relaxed structure and formation energy", "method": {"name": "r²SCAN", "program": "dft", "known_error": "On compounds other than oxides and halides in our tests, it missed measured formation enthalpies by 0.06 eV per atom and volumes by 1.6% on average. Its competing phases and elements may have used any of our builds. Put on one zero, their energies agreed within 0.13 meV per atom in nine of ten, but about one magnetic run in fifty ended in another state."}, "notes": ["A learned potential took the relaxation's first steps, and DFT finished it. No distortion of lower symmetry was looked for, except any that an order of spins or orbitals brings, so the crystal may be unstable against one.", "The hull is built from a list of measured and predicted phases of these elements, in the same method. Most of those were relaxed by a learned potential and then loosely by DFT, which in a few left the potential's cell as it was.", "In our tests the cohesive energies of 22 transition metals missed by 0.4 eV per atom on average, and a compound carries its elements' errors in proportion.", "The states at the Fermi level are averaged over about 0.1 eV.", "A label such as Sc1 counts that element's sites, in the structure's order.", "The formation energy is relative to hcp Sc (ferromagnetic in r²SCAN, unlike the real metal; the moments lower that metal by about 40 meV per Sc atom), trigonal Se and orthorhombic S₈.", "Our list of phases has no other structure of this formula, so none was compared."], "structure": {"cell": {"a": 12.704, "b": 3.807, "c": 9.387, "beta": 121.43}, "sites": [["Sc", "4i", 0.2068, 0, 0.3174], ["Sc", "4i", 0.4061, 0, 0.1097], ["Se", "2a", 0, 0, 0], ["Se", "4i", 0.196, 0, 0.7941], ["S", "4i", 0.3929, 0, 0.6085]], "relaxed_in": "r²SCAN", "before_relaxation": {"source": "a calculated one from the Alexandria database", "space_group": "C2/m", "cell": {"a": 12.742, "b": 3.813, "c": 9.428, "beta": 121.61}, "sites": [["Sc", "4i", 0.2066, 0, 0.3175], ["Sc", "4i", 0.4051, 0, 0.1081], ["Se", "2a", 0, 0, 0], ["Se", "4i", 0.1945, 0, 0.7918], ["S", "4i", 0.3931, 0, 0.609]]}}, "values": {"formation_energy_eV_per_atom": -2.024, "energy_above_hull_meV_per_atom": 37, "cohesive_energy_eV_per_atom": 5.31, "band_gap_eV": 0.0, "states_at_fermi_level_per_eV_per_atom": 0.42, "unenhanced_sommerfeld_coefficient_mJ_per_K2_per_mol_of_atoms": 0.99, "density_g_per_cm3": 4.12, "volume_Å3_per_atom": 21.52, "magnetic_order": "none", "dimensions_of_bonding": 3, "is_polar": false, "nearest_neighbours_Å": {"Sc–S": 2.51, "Sc–Se": 2.71}, "neighbours": {"Sc1": "3 S (1 at 2.51 and 2 at 2.57 Å) and 3 Se at 2.76 Å [ScS₃Se₃ octahedron, angles 87 to 95°]", "Sc2": "1 S at 2.54 Å and 5 Se (2 at 2.71, 2 at 2.72 and 1 at 2.77 Å) [ScSSe₅ octahedron]", "Se1": "6 Sc (4 at 2.72 and 2 at 2.76 Å)", "Se2": "5 Sc (2 at 2.71, 2 at 2.76 and 1 at 2.77 Å)", "S": "4 Sc (1 at 2.51, 1 at 2.54 and 2 at 2.57 Å)"}, "shortest_distances_of_other_pairs_Å": {"Sc–Sc": 3.56}, "lowest_mixture_of_other_formulas": [{"formula": "Sc5S6", "space_group": "C2/m", "share_of_atoms": 0.407, "formation_energy_eV_per_atom": -2.213, "structure_is_from": "Alexandria"}, {"formula": "Sc3Se4", "space_group": "C2/m", "share_of_atoms": 0.389, "formation_energy_eV_per_atom": -1.966, "structure_is_by_analogy": true}, {"formula": "Sc5Se6", "space_group": "C2/m", "share_of_atoms": 0.204, "formation_energy_eV_per_atom": -1.941, "structure_is_from": "Alexandria"}], "energy_above_that_mixture_meV_per_atom": 37}, "notes_on_the_results": {"notes": ["Through its 3 Se and 3 S, Sc1 shares edges with 9 Sc, and corners with 4 Sc (Sc–S/Se–Sc 174 to 180°). Through its 5 Se and 1 S, Sc2 shares edges with 10 Sc, and corners with 5 Sc (Sc–S/Se–Sc 174 to 180°).", "The relaxed crystal is itself among the listed phases, one from Alexandria.", "No lower state came from starting with parallel spins."]}, "run_times": {"relaxation_and_ground_state": ["The learned potential PET-MAD, first guess at the structure, which DFT may not use (9 atoms): 13 s on 4 vCPUs (AMD EPYC).", "r²SCAN single point, 2 runs (9 atoms): 10 s (200 k-points, light settings) and 13 s (48 k-points, spin-polarised) on 4 vCPUs (AMD EPYC).", "r²SCAN single point, 3 runs (9 atoms): from 8 s (200 k-points, spin-polarised, light settings) to 11 s (480 k-points) on 16 vCPUs (AMD EPYC), summing to 27 s.", "r²SCAN relaxation (9 atoms, 200 k-points, 5 steps): 10 s on 16 vCPUs (AMD EPYC).", "r²SCAN single point with band energies (9 atoms, 240 k-points, bands at 315 k-points): 12 s on 16 vCPUs (AMD EPYC).", "Together these used 15 vCPU-minutes."]}}